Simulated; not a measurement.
{"formula": "Gd2MoO6", "space_group": "I4_1/acd", "property": "Raman spectrum", "method": {"name": "harmonic modes at Γ, from force constants by displacements in r²SCAN", "program": "The DFT code, with our own scripts for the modes and their symmetries", "known_error": "In our tests on 11 magnets with a gap, ten of them with a U, half of 62 measured Raman lines were met within 1.2%, and nine in ten within 3.8%."}, "notes": ["Only a few kinds of bond are examined in naming a mode's motion, so it may also stretch others.", "At third order the DFT code takes a magnet only in a GGA without a U, whose gap is usually far too narrow, and the response may then be several times too large.", "Scattering by magnons is left out.", "The remaining notes are on the crystal's structure and ground state.", "The gap in r²SCAN is typically 20 to 30% too narrow, by our tests.", "r²SCAN can choose the wrong magnetic order, or give one to a crystal that really has none."], "values": {"lines_allowed_by_symmetry": 33, "strongest_line_cm-1": null, "strongest_line_percent_of_area": null, "strongest_line_efficiency_1e-9_per_cm_per_sr": null, "total_efficiency_1e-9_per_cm_per_sr": null, "lines": [{"frequency_cm-1": 62, "symmetry": "Eg", "kinetic_energy_and_motion": "Mo 65%, O 30%; shifts MoO₄ groups"}, {"frequency_cm-1": 63, "symmetry": "Eg", "kinetic_energy_and_motion": "Mo 49%, O 43%; shifts MoO₄ groups"}, {"frequency_cm-1": 104, "symmetry": "Eg", "kinetic_energy_and_motion": "Gd 64%, O 29%"}, {"frequency_cm-1": 120, "symmetry": "Eg", "kinetic_energy_and_motion": "Gd 96%"}, {"frequency_cm-1": 122, "symmetry": "Eg", "kinetic_energy_and_motion": "Gd 87%"}, {"frequency_cm-1": 131, "symmetry": "A1g", "kinetic_energy_and_motion": "O 100%; turns MoO₄ groups"}, {"frequency_cm-1": 132, "symmetry": "B2g", "kinetic_energy_and_motion": "Gd 99%"}, {"frequency_cm-1": 132, "symmetry": "B1g", "kinetic_energy_and_motion": "Mo 48%, Gd 27%, O 25%; shifts MoO₄ groups"}, {"frequency_cm-1": 136, "symmetry": "Eg", "kinetic_energy_and_motion": "O 55%, Gd 38%"}, {"frequency_cm-1": 189, "symmetry": "B2g", "kinetic_energy_and_motion": "Mo 69%, O 30%; shifts MoO₄ groups"}, {"frequency_cm-1": 197, "symmetry": "Eg", "kinetic_energy_and_motion": "Gd 98%"}, {"frequency_cm-1": 199, "symmetry": "A1g", "kinetic_energy_and_motion": "Gd 98%"}, {"frequency_cm-1": 219, "symmetry": "B1g", "kinetic_energy_and_motion": "Gd 69%, Mo 23%"}, {"frequency_cm-1": 237, "symmetry": "Eg", "kinetic_energy_and_motion": "O 96%; turns MoO₄ groups"}, {"frequency_cm-1": 249, "symmetry": "B1g", "kinetic_energy_and_motion": "O 100%; bends MoO₄ groups"}, {"frequency_cm-1": 295, "symmetry": "B1g", "kinetic_energy_and_motion": "O 93%; bends MoO₄ groups"}, {"frequency_cm-1": 306, "symmetry": "A1g", "kinetic_energy_and_motion": "O 99%; stretches Gd–O"}, {"frequency_cm-1": 312, "symmetry": "B1g", "kinetic_energy_and_motion": "O 97%; stretches Gd–O"}, {"frequency_cm-1": 335, "symmetry": "Eg", "kinetic_energy_and_motion": "O 98%; stretches Gd–O"}, {"frequency_cm-1": 345, "symmetry": "Eg", "kinetic_energy_and_motion": "O 84%, Mo 16%; bends MoO₄ groups"}, {"frequency_cm-1": 349, "symmetry": "B2g", "kinetic_energy_and_motion": "O 92%; stretches Gd–O"}, {"frequency_cm-1": 396, "symmetry": "B2g", "kinetic_energy_and_motion": "O 100%; bends MoO₄ groups"}, {"frequency_cm-1": 401, "symmetry": "Eg", "kinetic_energy_and_motion": "O 98%; bends MoO₄ groups"}, {"frequency_cm-1": 443, "symmetry": "A1g", "kinetic_energy_and_motion": "O 99%; bends MoO₄ groups"}, {"frequency_cm-1": 457, "symmetry": "B2g", "kinetic_energy_and_motion": "O 95%; bends MoO₄ groups"}, {"frequency_cm-1": 501, "symmetry": "Eg", "kinetic_energy_and_motion": "O 100%; stretches Gd–O"}, {"frequency_cm-1": 503, "symmetry": "Eg", "kinetic_energy_and_motion": "O 100%; stretches Gd–O"}, {"frequency_cm-1": 591, "symmetry": "B2g", "kinetic_energy_and_motion": "O 99%; stretches Gd–O"}, {"frequency_cm-1": 742, "symmetry": "B2g", "kinetic_energy_and_motion": "O 82%, Mo 18%; stretches Mo–O antisymmetrically"}, {"frequency_cm-1": 751, "symmetry": "Eg", "kinetic_energy_and_motion": "O 85%; stretches Mo–O antisymmetrically"}, {"frequency_cm-1": 793, "symmetry": "Eg", "kinetic_energy_and_motion": "O 76%, Mo 24%; stretches Mo–O antisymmetrically"}, {"frequency_cm-1": 854, "symmetry": "A1g", "kinetic_energy_and_motion": "O 100%; stretches Mo–O symmetrically"}, {"frequency_cm-1": 915, "symmetry": "B1g", "kinetic_energy_and_motion": "O 76%, Mo 24%; stretches Mo–O antisymmetrically"}], "optical_modes_by_where_symmetry_allows_them": {"Raman": "5A1g + 6B1g + 7B2g + 15Eg", "infrared": "6A2u + 14Eu", "neither Raman nor infrared": "6A1u + 6A2g + 5B1u + 6B2u"}}, "structure": {"origin_choice": 2, "cell": {"a": 5.548, "c": 31.24}, "sites": [["Gd", "16d", 0, 0.25, 0.0373], ["Mo", "8a", 0, 0.25, 0.375], ["O", "16e", 0.2427, 0, 0.25], ["O", "32g", 0.1722, 0.0741, 0.8382]], "relaxed_in": "r²SCAN", "starting_structure": "a guess, made by putting other elements into another crystal's structure, and relaxing or resizing it with learned potentials"}, "ground_state": {"method": "r²SCAN", "program": "dft", "energy_above_hull_meV_per_atom": 9, "magnetic_order": "antiferromagnetic"}, "notes_on_the_results": {"notes": ["The run for the Raman lines' strengths gave no result.", "A separate calculation of its harmonic spectrum, by frozen waves, found no imaginary mode at its own wavevectors.", "The remaining notes are on the crystal's structure and ground state.", "The crystal lies 9 meV per atom above another structure of this formula, one from the Materials Project in space group C2/c."]}, "run_times": {"this_property": ["r²SCAN finite-difference Γ-point phonons with their ground state (36 atoms, 49 k-points, spin-polarised): 35 min on 16 vCPUs (AMD EPYC).", "PBEsol single point (36 atoms, 25 k-points, spin-polarised): 50 s on 4 vCPUs (Intel Xeon).", "PBEsol DFPT Raman tensors and χ⁽²⁾ with their ground state, stopped by an error (36 atoms, 4×4×4 k-mesh, spin-polarised): 60 min on 16 vCPUs (Intel Xeon).", "Together these used 25 vCPU-hours."]}}